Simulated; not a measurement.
{"formula": "CaYPd4In2", "space_group": "P-6m2", "property": "surface energy and work function", "of": {"face": "(1 0 -1 1)", "terminations": ["Ca, with Pd at 0.58 Å beneath it as cut", "In, with Y at 0.30 Å beneath it as cut"]}, "method": {"name": "r²SCAN on a slab", "program": "dft", "known_error": "In our r²SCAN tests, work functions were 0.2 eV too low on average and up to 0.7 (37 faces of 16 crystals), and five elements' mean surface energies within 21% of measurement; compounds' are untested."}, "notes": ["The surface stress is rough: in our test on one face of a metal, it went from 0.8 to 1.9 N/m with the mesh and the thickness.", "The slab's two sides differ, so its energy and stress are their means, and any pair of numbers is in the order of the terminations.", "The slab is bare and stoichiometric. A learned potential (PET-OMat) chose its cut and starting positions, from which r²SCAN relaxed it, with its middle held. A reconstruction may have been missed, and no other thickness was tried."], "values": {"mean_surface_energy_J_per_m2": 1.19, "work_function_eV": [3.01, 3.43], "mean_tensile_surface_stress_averaged_over_directions_N_per_m": 1.0, "outer_atoms_move_out_from_slab_middle_A": [{"Ca": -0.2}, {"In": -0.08}]}, "structure": {"cell": {"a": 4.587, "c": 8.969}, "sites": [["Ca", "1a", 0, 0, 0], ["Y", "1d", "1/3", "2/3", 0.5], ["Pd", "2g", 0, 0, 0.3377], ["Pd", "2h", "1/3", "2/3", 0.1735], ["In", "2i", "2/3", "1/3", 0.2503]], "relaxed_in": "r²SCAN", "starting_structure": "a calculated one from the Open Quantum Materials Database", "slab": {"atoms": 24, "thickness_A": 10.9, "surface_cell": {"a": 4.59, "b": 10.07, "gamma": 76.8}}}, "ground_state": {"method": "r²SCAN", "program": "dft", "energy_above_hull_meV_per_atom": 11, "magnetic_order": "none"}, "notes_on_the_results": {"notes": ["The cut breaks 11.1 Pd–In (2.74 to 2.76 Å), 8.9 Ca–In (3.47 Å), 6.7 Ca–Pd (3.03 to 3.07 Å), 6.7 Pd–Pd (3.03 Å), 6.7 Y–In (3.47 Å) and 6.7 Y–Pd (2.93 to 3.02 Å) bonds per nm², for the two new faces together.", "Another cut of this face gives 1.2 J/m², as the mean of its two sides."]}, "run_times": {"this_property": ["The learned potential PET-OMat, first guess at the structure, which DFT may not use (8 atoms): 9 s on 4 vCPUs (AMD EPYC).", "The learned potential PET-OMat, screening and relaxations of candidate slabs, 3 runs (at most 112 atoms): from 74 s (1 face) to 4.2 min (13 faces) on 16 vCPUs (AMD EPYC), summing to 7.3 min.", "r²SCAN relaxation in a fixed cell, 6 runs (cell with vacuum): from 17 s (16 atoms, 64 k-points, 4 steps) to 3.4 min (48 atoms, 16 k-points, 6 steps) on 16 vCPUs (Intel Xeon), summing to 11 min.", "r²SCAN single point, 9 runs: from 29 s (16 atoms, 144 k-points, cell with vacuum) to 2.9 min (48 atoms, 36 k-points, cell with vacuum) on 16 vCPUs, summing to 15 min.", "r²SCAN single point, 3 runs (8 atoms): from 25 s (1,152 k-points) to 3.1 min (1,296 k-points) on 4 vCPUs (Intel Xeon), summing to 5.6 min.", "Together these used 9.4 vCPU-hours.", "These runs were for 6 cuts of its faces together."]}}